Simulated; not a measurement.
{"reaction": "GaH2(NiPr2) → GaH + HNiPr2", "what": "Reductive elimination of H–NiPr2 from (diisopropylamido)dihydridogallium, in the gas", "ligands": {"NiPr2": "diisopropylamido"}, "about": "Each species is calculated as one uncharged molecule in vacuum, in its lowest form found, whatever its form in a real solid, liquid or vapour. Molecules are chosen to fill series, and some have never been made.", "series": ["Reductive elimination of H–NiPr2 from MH2(NiPr2), in the gas", "Reductive elimination of H–X from GaH2X, in the gas"], "method": {"program": "The DFT code, in Gaussian basis sets, with all electrons and scalar relativity (X2C).", "structures": "Shapes, conformers and spins were searched with the learned potential OrbMol-v2. The lowest few of each spin were then relaxed in PBE0-D3(BJ), which also gave the harmonic vibrations. That used x2c-TZVPPall on C and H, and the energies' basis on other atoms.", "energies": "Single points on those structures, each with a search for lower electronic states, in x2c-TZVPPall (quadruple zeta from K on) with added diffuse functions, and with no counterpoise correction. Open shells are unrestricted, and so is a singlet where that lowers it. Each species has the spin that is lowest in ωB97M-V, which is the main method. ωB97M(2) is a double hybrid.", "CCSD(T)": "On restricted Hartree–Fock orbitals, in x2c-TZVPPall, plus MP2's change on going to x2c-QZVPPall with added diffuse functions. Hf to Hg instead have cc-pwCVTZ-PP and cc-pwCVQZ-PP, with core potentials. The valence is correlated, with any shells just under it, and the rest is frozen. It isn't extrapolated to a complete basis.", "thermal_terms": "An ideal gas at 1 bar, of rigid rotors with PBE0-D3(BJ)'s unscaled harmonic vibrations. The entropy of modes under about 100 cm⁻¹ is damped by Grimme's formula. Only one conformer counts, so entropies and free energies of floppy molecules are rough. All the methods share these terms, and the spin–orbit shift.", "charges_and_bond_orders": "Intrinsic charges and spin populations come from the DFT code's own form of intrinsic atomic orbitals, and bond orders are Wiberg–Mayer indices in similar orbitals.", "spin_orbit_coupling": "Only degenerate radicals' first-order lowering is counted, from their PBE0 orbitals, or for a free atom from the DFT code's built-in PBE atom."}, "check_against_measurements": "This reaction counts as unchecked, as the check had too few cases like it. On 16 measured enthalpies of reductive elimination (of H2, CH4, SiH4 or a halogen, mostly from groups 13 and 14), ωB97M-V is off by a mean of 11 kJ/mol (3.7%), and passes the marks that were set beforehand.", "check_of_the_search": "Of 139 random reactions that were searched again, with 2.5 times the effort and other random starts, 0 of 263 species and 2 of 32 saddles came out over 4 kJ/mol lower. The largest fall in a barrier was 41 kJ/mol (13%). The reaction enthalpies moved by a mean of 0.1 kJ/mol (0.04%). That leaves out 1 whose repeat hadn't ended.", "products_less_reactants": {"enthalpy_at_298_K_kJ_per_mol": {"ωB97M-V": 100.7, "PBE0-D3(BJ)": 108.1, "r²SCAN-D4": 124.4, "ωB97M(2)": 113.1, "CCSD(T)": 108.7}, "agreement": "The 5 values agree on its sign. They span 24 kJ/mol, or 23% of ωB97M-V's.", "its_parts_kJ_per_mol": {"ωB97M-V electronic energy": 97.2, "spin–orbit shift": 0.0, "PBE0-D3(BJ) zero-point energy": 0.9, "heating to 298 K": 2.6}, "PBE0-D3(BJ)_entropy_at_298_K_J_per_mol_K": 155, "ωB97M-V_Gibbs_energy_at_1_bar_kJ_per_mol": {"298 K": 54, "500 K": 23, "700 K": -8}, "D3(BJ)_dispersion's_part_of_PBE0's_value_kJ_per_mol": 12.5}, "barrier": {"path": "One step, in the reactant's spin, in which a hydrogen moves from the centre to the ligand, which leaves. No other mechanism was searched, and one may be faster.", "search": "It's the lowest found in 32 tries with the learned potential OrbMol-v2, refined in PBE0-D3(BJ). Only the potential's own saddle, which lies close by, was followed downhill to both sides.", "check_against_measurements": "This reaction counts as unchecked, as the check had too few cases like it. A check on 9 measured activation energies (of β-hydride elimination from alkyls of B, Al and Ga, and of the decay of SiH4, Si2H6 and GeH4) missed its marks, as only 5 gave a saddle in PBE0. With ωB97M-V added for such saddles, 9 of the same cases give one, and ωB97M-V is off by a mean of 10 kJ/mol (6.3%), and most on Si2H6, whose saddle lies under its products. Its changes between like molecules are 83% off, and too few are clear for a verdict.", "from_the_separate_reactants_to_the_saddle_without_tunnelling": {"enthalpy_at_298_K_kJ_per_mol": {"ωB97M-V": 246.8, "PBE0-D3(BJ)": 231.1, "r²SCAN-D4": 220.8, "ωB97M(2)": 245.5, "CCSD(T)": 232.7}, "agreement": "The 5 values agree on its sign. They span 26 kJ/mol, or 11% of ωB97M-V's.", "its_parts_kJ_per_mol": {"ωB97M-V electronic energy": 253.7, "spin–orbit shift": 0.0, "PBE0-D3(BJ) zero-point energy": -6.5, "heating to 298 K": -0.5}, "PBE0-D3(BJ)_entropy_at_298_K_J_per_mol_K": 4, "ωB97M-V_Gibbs_energy_at_1_bar_kJ_per_mol": {"298 K": 245, "500 K": 245, "700 K": 245}, "D3(BJ)_dispersion's_part_of_PBE0's_value_kJ_per_mol": -0.9}, "saddle_in_PBE0-D3(BJ)": {"imaginary_wavenumber_cm⁻¹": 1362, "breaking": [{"bond": "Ga–H", "length_Å": 1.63, "order": 0.66}, {"bond": "Ga–N", "length_Å": 2.009, "order": 0.92}], "forming": [{"bond": "N–H", "length_Å": 1.555, "order": 0.28}], "moving_hydrogen's_intrinsic_charge_e": 0.06, "centre's_intrinsic_charge_e": 0.23, "atoms_Å": "Ga 0.000 0.000 0.000; H 0.674 0.768 -1.214; H -0.049 -1.537 0.542; C -0.940 -1.304 -3.160; C -0.650 -2.259 -2.011; C 0.799 -2.726 -2.050; N -0.942 -1.618 -0.729; C -2.127 -2.084 -0.014; C -3.412 -1.753 -0.761; C -2.066 -3.560 0.358; H -1.993 -1.020 -3.181; H -0.689 -1.766 -4.117; H -0.343 -0.395 -3.055; H -1.289 -3.141 -2.126; H 1.008 -3.419 -1.234; H 1.020 -3.224 -2.996; H 1.472 -1.870 -1.956; H -2.134 -1.507 0.922; H -3.468 -0.686 -0.982; H -3.479 -2.301 -1.704; H -4.280 -2.028 -0.159; H -2.932 -3.833 0.964; H -1.165 -3.773 0.935; H -2.069 -4.207 -0.522"}}, "rates": {"method": "Transition-state theory for this one path, with no tunnelling or recrossing. It's capped where the step or its reverse would outrun the collisions of hard spheres 5 Å across. It's the forward rate alone, in the high-pressure limit, so a small molecule at a reactor's pressure can be far slower, and a surface far faster. The rates aren't checked against measurements, and an error of 10 kJ/mol changes one 8-fold at 300 °C. The methods share their entropies, whose error can be tenfold too, and isn't in the spread.", "200 °C": {"log10_of_the_rate_per_s": {"ωB97M-V": -14.0, "PBE0-D3(BJ)": -12.3, "r²SCAN-D4": -11.2, "ωB97M(2)": -13.9, "CCSD(T)": -12.5}, "spread_across_methods_in_powers_of_ten": 2.9, "in_ωB97M-V": {"set_by": "the saddle", "ΔH_kJ_per_mol": 246, "log10_of_the_prefactor_of_exp(−ΔH/RT)_per_s": 13.1}}, "300 °C": {"log10_of_the_rate_per_s": {"ωB97M-V": -9.2, "PBE0-D3(BJ)": -7.8, "r²SCAN-D4": -6.9, "ωB97M(2)": -9.1, "CCSD(T)": -7.9}, "spread_across_methods_in_powers_of_ten": 2.4, "in_ωB97M-V": {"set_by": "the saddle", "ΔH_kJ_per_mol": 245, "log10_of_the_prefactor_of_exp(−ΔH/RT)_per_s": 13.1}}, "400 °C": {"log10_of_the_rate_per_s": {"ωB97M-V": -5.8, "PBE0-D3(BJ)": -4.6, "r²SCAN-D4": -3.8, "ωB97M(2)": -5.7, "CCSD(T)": -4.8}, "spread_across_methods_in_powers_of_ten": 2.0, "in_ωB97M-V": {"set_by": "the saddle", "ΔH_kJ_per_mol": 245, "log10_of_the_prefactor_of_exp(−ΔH/RT)_per_s": 13.1}}}, "species": [{"species": "GaH2(NiPr2)", "name": "(diisopropylamido)dihydridogallium", "formula": "C6H16GaN", "spin": "singlet", "starts_relaxed": {"by the learned potential": 32, "by DFT, until clearly higher": 3}, "in_PBE0-D3(BJ)": {"bonds_to_the_centre": [{"ligand": "H", "count": 2, "distances_Å": {"Ga–H": 1.546}, "bond_order": 0.94, "relaxed_force_constant_N_per_m": 232, "ligand's_intrinsic_charge_e": -0.15}, {"ligand": "NiPr2", "count": 1, "distances_Å": {"Ga–N": 1.814}, "bond_order": 1.1, "relaxed_force_constant_N_per_m": 365, "ligand's_intrinsic_charge_e": -0.23}], "angles_degrees": {"H–Ga–H": [126], "H–Ga–N": [114, 119]}, "centre's_charge_e": {"intrinsic": 0.53, "Bader": 1.28}, "dipole_moment_D": 1.02, "highest_filled_level_eV": -6.24, "orbital_gap_eV": 5.4, "zero_point_energy_kJ_per_mol": 548.0, "entropy_at_298_K_J_per_mol_K": 432, "strongest_harmonic_infrared_bands_[cm⁻¹,km/mol]": [[740, 153], [1224, 141], [2002, 294], [3041, 73], [3123, 116]], "atoms_Å": "Ga 0.000 0.000 0.000; H 1.195 0.569 -0.800; H -0.494 0.501 1.379; C -0.796 -1.023 -3.121; C -0.656 -2.009 -1.968; C 0.719 -2.663 -1.974; N -0.954 -1.384 -0.682; C -2.081 -1.931 0.064; C -3.409 -1.751 -0.665; C -1.868 -3.386 0.468; H -1.794 -0.582 -3.133; H -0.622 -1.513 -4.082; H -0.068 -0.214 -3.022; H -1.394 -2.801 -2.128; H 0.803 -3.391 -1.167; H 0.911 -3.171 -2.922; H 1.499 -1.910 -1.835; H -2.141 -1.347 0.988; H -3.579 -0.698 -0.895; H -3.433 -2.310 -1.603; H -4.237 -2.108 -0.050; H -2.697 -3.739 1.084; H -0.944 -3.494 1.037; H -1.807 -4.042 -0.405"}}, {"species": "GaH", "name": "gallium monohydride", "formula": "HGa", "spin": "singlet", "spins_tried": ["singlet", "triplet"], "starts_relaxed": {"by the learned potential": 14, "by DFT, until clearly higher": 2}, "in_PBE0-D3(BJ)": {"bonds_to_the_centre": [{"ligand": "H", "count": 1, "distances_Å": {"Ga–H": 1.674}, "bond_order": 0.96, "relaxed_force_constant_N_per_m": 145, "ligand's_intrinsic_charge_e": -0.2}], "centre's_charge_e": {"intrinsic": 0.2, "Bader": 0.51}, "dipole_moment_D": 0.47, "highest_filled_level_eV": -5.97, "orbital_gap_eV": 4.27, "zero_point_energy_kJ_per_mol": 9.4, "entropy_at_298_K_J_per_mol_K": 200, "strongest_harmonic_infrared_bands_[cm⁻¹,km/mol]": [[1572, 852]], "atoms_Å": "Ga 0.000 0.000 0.000; H -1.279 0.527 0.943"}}, {"species": "HNiPr2", "name": "diisopropylamine", "formula": "C6H15N", "smiles": "CC(C)NC(C)C", "spin": "singlet"}], "run_times": ["search over shapes, conformers and spins, with the learned potential OrbMol-v2, 3 runs (2 to 24 atoms): 13 to 190 s each on 4 vCPUs (AMD EPYC).", "PBE0-D3(BJ) relaxations and vibrations, in the DFT code, 2 runs (22 to 24 atoms): 46 to 318 s each on 8 vCPUs (AMD EPYC).", "single points in four functionals, with PBE0's charges and bond orders, in the DFT code, 3 runs (22 to 24 atoms): 59 to 487 s each on 8 vCPUs (AMD EPYC).", "PBE0-D3(BJ) relaxations and vibrations, in the DFT code (2 atoms): 22 s on 4 vCPUs (AMD EPYC).", "single points in four functionals, with PBE0's charges and bond orders, in the DFT code (2 atoms): 22 s on 4 vCPUs (AMD EPYC).", "CCSD(T) in a triple-zeta basis, and MP2 in a quadruple-zeta one, in the DFT code, 2 runs (24 atoms): 281 to 528 s each on 32 vCPUs (AMD EPYC, Intel Xeon).", "CCSD(T) in a triple-zeta basis, and MP2 in a quadruple-zeta one, in the DFT code (2 atoms): 5 s on 4 vCPUs (AMD EPYC).", "CCSD(T) in a triple-zeta basis, and MP2 in a quadruple-zeta one, in the DFT code (22 atoms): 198 s on 16 vCPUs (AMD EPYC).", "search for the saddle point, with the learned potential OrbMol-v2 (24 atoms): 768 s on 4 vCPUs (Intel Xeon).", "PBE0-D3(BJ) saddle search and vibrations, in the DFT code (24 atoms): 212 s on 8 vCPUs (AMD EPYC)."]}